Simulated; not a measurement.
{"formula": "H3O2", "space_group": "C2/c", "property": "effective masses", "method": {"name": "r²SCAN+rVV10 without spin–orbit coupling or phonons, as the bare bands' conductivity masses, averaged over each edge's carriers at 300 K", "program": "The DFT code and BoltzTraP2 26.3.1"}, "notes": ["A carrier's mass is the harmonic mean over directions.", "The distance to the next band is the least at one k-point, among the states within 0.1 eV of the edge.", "Values are capped at 50 mₑ. A heavier mass is only rough, and the interpolation's noise can make it far too light.", "Coordinates of k are in the reciprocal axes of the conventional cell.", "The remaining notes are on the crystal's structure and ground state.", "In a crystal of molecules, the gap in r²SCAN+rVV10 was typically 35 to 45% narrower than by G₀W₀ in our tests."], "caution": "Some of these results are doubtful; see the notes after them.", "values": {"electron_mass_mₑ": 1.4, "electron_masses_by_direction_mₑ": {"along c": 0.5, "normal to the bc plane": 6.3, "along b": "over 50"}, "electron_density_of_states_mass_mₑ": 5.7, "effective_density_of_conduction_states_at_300_K_per_cm3": 3.4e+20, "conduction_bottom_at": "near k = (0.5, 0, −0.5)", "distance_to_the_next_conduction_band_eV": 0.0, "hole_mass_mₑ": 8.6, "hole_masses_by_direction_mₑ": {"at 3° from c": 3.5, "along b": 24, "at 3° from the normal to the bc plane": "over 50"}, "hole_density_of_states_mass_mₑ": 15, "effective_density_of_valence_states_at_300_K_per_cm3": 1.4e+21, "valence_top_at": "near k = (0, 0.44, 0)", "distance_to_the_next_valence_band_eV": 0.09}, "structure": {"cell": {"a": 8.556, "b": 9.246, "c": 4.324, "beta": 116.48}, "sites": [["H", "8f", 0.1069, 0.1365, 0.0758], ["H", "8f", 0.114, 0.3349, 0.6106], ["H", "8f", 0.185, 0.4735, 0.486], ["O", "8f", 0.0105, 0.1738, 0.5923], ["O", "8f", 0.1948, 0.4175, 0.6891]], "relaxed_in": "r²SCAN+rVV10", "starting_structure": "a calculated one from the Materials Cloud three-dimensional crystals database, as copied in the data set Massive Atomic Diversity"}, "ground_state": {"method": "r²SCAN+rVV10", "program": "dft", "energy_above_hull_meV_per_atom": 103, "magnetic_order": "none"}, "notes_on_the_results": {"notes": ["Electrons, whose edge lies at a point near k = (0.5, 0, −0.5): 0.50 mₑ along c, 6.33 normal to the bc plane and 140 along b, with a harmonic mean of 1.38. Their density-of-states mass, with all bands and valleys, is 5.66 mₑ. At the edge's own wavevector, the next band lies 0.20 eV higher. Among the states within 0.1 eV of the edge, that vertical distance falls to zero.", "Holes, whose edge lies at a point near k = (0, 0.44, 0): 3.45 mₑ at 3° from c, 24.0 along b and 64 at 3° from the normal to the bc plane, with a harmonic mean of 8.64. Their density-of-states mass, with all bands and valleys, is 14.6 mₑ. At the edge's own wavevector, the next band lies 0.38 eV lower. Among the states within 0.1 eV of the edge, that vertical distance falls to about 0.09 eV."], "on_the_method": {"known_error": "We have no test on crystals of molecules or on bands as narrow as its holes', whose masses depend strongly on the functional, and whose real carriers often hop as small polarons."}}, "run_times": {"this_property": ["r²SCAN+rVV10 single point with band energies, 5 runs (20 atoms, 75 k-points): from 4 s (bands at 110 k-points) to 15 s (bands at 266 k-points) on 16 vCPUs, summing to 49 s.", "r²SCAN+rVV10 single point with band energies (20 atoms, 75 k-points, bands at 2 k-points): 7 s on 4 vCPUs (Intel Xeon).", "BoltzTraP2, band interpolation and Boltzmann transport (20 atoms, 4 bands, 639 irreducible k-points): 10 s on 4 vCPUs (AMD EPYC).", "Together these used 14 vCPU-minutes."]}}